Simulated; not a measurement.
{"formula": "WPt6Ag", "space_group": "P4/mmm", "property": "plasma frequency and Fermi velocity", "method": {"name": "r²SCAN", "program": "The DFT code and BoltzTraP2 26.3.1", "known_error": "In our tests on 28 metals, its plasma frequencies missed the measured ones by 13% in the median and were mostly too high, most of all in the magnets Fe and FeSn, at 1.7 and 2.6 times the measured."}, "notes": ["BoltzTraP2 interpolated the bands from 1014 irreducible k-points. The sums over the Fermi surface are at 300 K, without spin–orbit coupling. The plasma frequency is Drude's, unscreened. All electrons are taken to have one mean free path λ, which isn't calculated. Correlations that make electrons heavier are left out."], "values": {"plasma_frequency_eV": 3.48, "rms_fermi_velocity_1e5_m_per_s": 3.42, "resistivity_times_mean_free_path_1e-16_ohm_m2": 15.9, "lowest_plasma_frequency_eV": 2.89, "highest_plasma_frequency_eV": 3.74, "resistivity_times_mean_free_path_along_best_axis_1e-16_ohm_m2": 14.3, "resistivity_times_mean_free_path_along_worst_axis_1e-16_ohm_m2": 20.8}, "structure": {"cell": {"a": 3.98, "c": 7.797}, "sites": [["W", "1a", 0, 0, 0], ["Pt", "1c", 0.5, 0.5, 0], ["Pt", "1d", 0.5, 0.5, 0.5], ["Pt", "4i", 0, 0.5, 0.2388], ["Ag", "1b", 0, 0, 0.5]], "relaxed_in": "r²SCAN", "starting_structure": "a calculated one from the Alexandria database"}, "ground_state": {"method": "r²SCAN", "program": "dft", "energy_above_hull_meV_per_atom": 13, "magnetic_order": "none"}, "notes_on_the_results": {"notes": ["The plasma frequency is 3.74 eV in the ab plane and 2.89 along c, with a root mean square of 3.48. On their own k-mesh, these sums have 0.61 states per eV and atom at the Fermi level.", "The resistivity times λ is 14.3 × 10⁻¹⁶ Ω m² in the ab plane and 20.8 along c, with a harmonic mean of 15.9."]}, "run_times": {"this_property": ["r²SCAN single point with band energies, 2 runs (8 atoms, 384 k-points): 14 s (bands at 72 k-points) and 23 s (bands at 168 k-points) on 4 vCPUs (AMD EPYC).", "r²SCAN single point with band energies, 5 runs (8 atoms, 384 k-points): from 10 s (bands at 400 k-points) to 23 s (bands at 1,014 k-points) on 16 vCPUs (AMD EPYC), summing to 73 s.", "BoltzTraP2, band interpolation and Boltzmann transport, 4 runs (8 atoms): from 5 s (9 bands, 72 irreducible k-points) to 10 s (9 bands, 1,014 irreducible k-points) on 4 vCPUs (AMD EPYC), summing to 27 s.", "Together these used 24 vCPU-minutes."]}}